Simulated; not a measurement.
{"formula": "TaO(PO4)", "space_group": "Pnma", "property": "orbital make-up of the electronic states", "method": {"name": "r²SCAN, with Löwdin's projections of the states", "program": "our DFT code", "known_error": "In our tests on 61 crystals, our DFT code and VASP agreed within 0.05 eV on a centre and 1 point on a share nine times in ten, but another choice of orbitals often changes a share by 10 to 60% of itself, and typically moves a centre by 0.1 eV, or by 0.3 for an early metal's d and 0.7 for a metal's p."}, "notes": ["Our DFT code projects the states on free atoms' orbitals, made orthogonal by Löwdin's method, and our own script averages over energy, so counts and shares are approximate.", "A shell's centre is the mean energy of the middle 80% of its filled states, over all its element's atoms, and its marks are the means around their 10% and 90% points. Its count includes its share of the bonds, so a formally empty shell has one too.", "What a shell has below the lowest energy that is counted, as in the 2s bands of N, O and F, is left out, so its count can be short.", "Energies are from the valence-band top, and states are counted down to −12 eV. A shell may have gaps between its marks, so its centre is a mean and needn't be a level. Weight in a distant band can pull a mark far out, and the centre too.", "The shares of the highest filled and the lowest empty state are means over any states that are degenerate with them. Those within 0.3 eV can differ, since a flatter band nearby can outweigh that state.", "The rest of the states lies in shells that aren't named, such as most elements' outer s, or in no orbital, as between the atoms. Most metals' empty p shells aren't projected on, so their neighbours' counts and shares take in part of that weight.", "These states are calculated without spin–orbit coupling, which would split Ta 5d.", "The remaining notes are on the crystal's structure and ground state.", "In a wide-gap oxide of Ti, V, Nb, Ta, Mo or W, the gap in r²SCAN is typically 0 to 15% below the measured edge of absorption, by our tests."], "structure": {"cell": {"a": 11.329, "b": 5.366, "c": 6.721}, "sites": [["Ta", "4c", 0.0625, 0.25, 0.1684], ["P", "4c", 0.346, 0.25, 0.9724], ["O", "4a", 0, 0, 0], ["O", "4c", 0.215, 0.25, 0.0295], ["O", "4c", 0.4186, 0.25, 0.1647], ["O", "8d", 0.1278, 0.5155, 0.3533]], "relaxed_in": "r²SCAN", "starting_structure": "a calculated one from the Materials Project"}, "values": {"filled_shells": {"Ta 5d": {"electrons_per_atom": 2.3, "centre_eV": -4.27, "lower_mark_eV": -7.6, "upper_mark_eV": -2.0}, "P 3p": {"electrons_per_atom": 1.0, "centre_eV": -5.51, "lower_mark_eV": -6.9, "upper_mark_eV": -2.4}, "O 2p": {"electrons_per_atom": 5.0, "centre_eV": -2.99, "lower_mark_eV": -6.8, "upper_mark_eV": -0.6}}, "shares_within_0.3_eV_of_the_valence_band_top_percent": {"O 2p": 99, "the rest": 1}, "shares_within_0.3_eV_of_the_conduction_band_bottom_percent": {"Ta 5d": 85, "O 2p": 9, "P 3p": 3, "the rest": 3}, "shares_of_the_highest_filled_state_percent": {"O 2p": 99}, "shares_of_the_lowest_empty_state_percent": {"Ta 5d": 87, "O 2p": 6, "P 3p": 4, "the rest": 3}}, "ground_state": {"method": "r²SCAN", "program": "our DFT code", "energy_above_hull_meV_per_atom": 0, "magnetic_order": "none"}, "notes_on_the_results": {"notes": ["The remaining notes are on the crystal's structure and ground state.", "The crystal's relaxation began in space group P2_1/m with 28 atoms in the primitive cell, and ended within 0.03 Å of the higher symmetry of space group Pnma."]}, "run_times": {"this_property": ["Our DFT code, r²SCAN single point with density of states (28 atoms, 60 k-points, 495-point k-mesh for the density of states): 53 s on 16 vCPUs (AMD EPYC)."]}}